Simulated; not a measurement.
{"material": "amorphous SiO₂/largely crystalline HfO₂ with an oxide layer of 50% Ta and 50% Zr, at 10.9×10¹⁴ cations/cm²", "family": "thinner and thicker dipole layers between amorphous silica and largely crystalline hafnia", "design": {"dopant": "Ta", "codopant": "Zr", "share": 50, "cations": 12}, "added_cations_1e14_per_cm2": {"Ta": 5.44, "Zr": 5.44}, "method": "Learned potentials made this structure. NEP89 quenched the two films, and PET-MAD relaxed them, and then, with every mass set to 25 u, melted the middle of the stack at 5000 K, held it at 3200 K for 4.5 ps, cooled it to 1400 K in 9 ps and then to 100 K, and relaxed it. r²SCAN at 500 eV (PAW, Γ point, dipole correction) then relaxed it for up to 12 steps, towards 0.12 eV/Å. Atoms tagged 0 stayed where the potentials put them, and those tagged 2 moved as one body. The undoped stacks' and crystalline oxides' values were calculated beforehand in the DFT code, with the same PAW files. A threshold shift is the vacuum step of a blank, which is the same stack with a layer of HfO₂, less this stack's. The blank's layer has as many cations as this one. What HSE06 adds to the blank is taken from a blank with eight. No cell was tested for whether bonds still join the silica to the hafnia.", "check_against_measurements": "At this dose the method failed its check. With La, Al and Y, mean shifts from the blank were 0.37 V off, where predicting no shift gives 0.29, though the three came out in the measured order. From the stack with no layer, which wasn't the check's zero, they were 0.20 V off. The measured values were interpolated or scaled from other doses, and the other elements and quantities are unchecked at this one. Measured with Ta alone, in other stacks: about +0.1 V from a cap of unknown dose (Sato et al., VLSI Symposium 2008). No measured shift was compared for Zr.", "limits": "There is no silicon channel, gate metal or fixed charge, and the layer was put at the interface by hand. The potentials have no explicit long-range electrostatics. PET-MAD's energies favour large dipoles more than r²SCAN's do, so it probably exaggerates differences between layers. The slab's free faces can set its gap. The melt's height is fixed by an assumed volume for each oxide, which the added thickness mostly repeats.", "note": "This is one small glass. Its step scatters from glass to glass by 0.6 to 1.2 V, depending on the layer, so only the mean of many is a prediction. A state's shares are as the DFT code divides it among the atoms, and another division would give other shares.", "zero_of_the_shifts": "The blank only adds HfO₂ to HfO₂, which should shift nothing, yet its vacuum step lies 0.41 ± 0.05 V from that of the stack with no layer, for an unknown cause. So the zero of these shifts is unsure by about that much, and those from the blank were mostly more negative than the measured ones. This layer's mean shift is negative from the blank and positive from the stack with no layer, so the calculation doesn't show which way it moves a threshold.", "threshold_shift_of_all_cells_V": {"mean": -0.177, "standard_error": 0.065, "cells": 128, "mean_from_the_stack_with_no_layer": 0.232}, "r2SCAN": {"vacuum_step_hafnia_less_silica_eV": -1.437, "slab_gap_eV": 3.92, "highest_filled_state_shares": {"O": 0.95, "Si": 0.0, "Hf": 0.04, "Zr": 0.0, "Ta": 0.0}, "lowest_empty_state_shares": {"O": 0.36, "Si": 0.0, "Hf": 0.06, "Zr": 0.02, "Ta": 0.56}, "threshold_shift_V": 0.737, "largest_force_left_eV_per_angstrom": 0.068, "dopants": {"Ta": {"effective_coordination_number": 5.29, "oxygen_bond_angstrom": 1.95, "share_of_its_oxygens_on_Si": 0.16, "share_of_its_oxygens_on_Hf": 0.65}, "Zr": {"effective_coordination_number": 4.82, "oxygen_bond_angstrom": 2.05, "share_of_its_oxygens_on_Si": 0.31, "share_of_its_oxygens_on_Hf": 0.46}}, "Si_O_Si_bridges": 41, "oxygens_on_one_Si": 14, "O_O_bonds": 0}, "structure_from_the_learned_potentials": {"cell_angstrom": [10.5, 10.5, 31.0], "elements": "O O O O O O Si Si O Si Si O Si Si O O O Si O O O O O Si O Si O O O O O O Si O O Si Si Si O Si O O O O Si O O O Si O O Si Si Si O Si O O O Si O Si O O O Si O O O Si O O O Hf O Hf O O Hf O O O O O Hf Hf O O O O O O Hf O Hf O O O O Hf O O O O O O Hf Hf Hf Hf O O Hf O O O Hf Hf O O O Hf O O O Hf Hf Hf O Hf O O O Hf Hf O O Hf O O O O O Hf O O O O Zr O O Ta Zr O O O Ta Ta Zr O O O Zr O O O Zr O O O Ta O O O Ta Zr O O O O O O Ta", "tags": "010010110101110000001111100001100101110110010101000011100010001111111111211221122212122212112112111122211112121122222122212122222121121112112111111111111111111111111111111111111111111", "positions_angstrom": [[6.141, 8.973, 7.389], [10.07, 6.474, 13.669], [9.391, 1.949, 9.148], [10.166, 5.298, 6.342], [0.913, 7.64, 9.87], [6.963, 2.756, 8.501], [8.329, 3.194, 9.283], [10.29, 0.123, 12.471], [1.742, 6.793, 5.57], [5.063, 8.731, 10.295], [8.683, 5.002, 6.949], [9.172, 0.217, 11.271], [7.585, 3.415, 12.402], [0.419, 8.484, 17.275], [5.403, 3.307, 6.543], [3.148, 7.397, 7.747], [1.824, 9.548, 8.072], [3.17, 6.574, 6.343], [3.683, 3.306, 8.521], [4.172, 9.455, 9.138], [6.647, 8.341, 10.39], [8.124, 2.21, 13.341], [10.345, 5.45, 11.187], [2.995, 3.912, 9.897], [4.422, 7.203, 10.309], [0.199, 6.823, 6.093], [8.494, 9.266, 6.665], [4.538, 7.1, 5.614], [6.724, 8.22, 5.093], [2.968, 0.752, 12.305], [2.28, 2.712, 10.687], [7.877, 6.436, 6.727], [0.592, 8.653, 8.659], [1.961, 5.177, 9.754], [10.077, 9.801, 9.142], [9.053, 0.406, 9.651], [1.82, 8.136, 13.003], [6.975, 7.168, 11.487], [7.638, 0.006, 8.903], [9.339, 5.94, 12.366], [3.344, 8.656, 12.927], [3.407, 5.007, 6.594], [8.854, 4.558, 8.522], [1.828, 6.81, 12.064], [5.357, 8.448, 6.032], [8.32, 4.788, 12.87], [4.016, 9.436, 6.374], [8.897, 10.3, 17.454], [8.147, 7.855, 5.883], [7.968, 3.675, 6.263], [6.979, 1.038, 6.555], [7.304, 10.127, 7.376], [2.09, 2.124, 12.18], [5.137, 5.746, 10.015], [7.379, 0.407, 15.278], [4.506, 4.257, 7.51], [0.11, 7.644, 7.495], [5.345, 5.358, 8.423], [8.552, 7.208, 11.735], [3.329, 9.028, 7.822], [9.567, 7.525, 5.115], [6.842, 2.643, 6.891], [7.994, 3.247, 10.848], [9.555, 0.137, 13.91], [5.126, 9.834, 11.521], [8.57, 1.252, 14.565], [4.239, 4.584, 10.701], [9.779, 8.141, 16.173], [6.593, 5.782, 10.697], [1.165, 6.264, 10.68], [0.773, 9.305, 12.48], [0.6, 1.552, 12.373], [10.31, 3.577, 25.905], [2.04, 0.712, 18.21], [10.252, 7.775, 21.872], [10.308, 10.268, 24.379], [5.059, 9.149, 24.092], [6.887, 5.279, 22.204], [5.062, 6.63, 21.818], [5.058, 6.427, 23.893], [5.059, 3.898, 24.083], [6.807, 3.578, 25.902], [5.085, 2.726, 20.041], [8.558, 9.153, 24.087], [4.921, 1.456, 21.761], [6.808, 5.016, 24.373], [10.311, 6.384, 25.845], [10.306, 1.134, 25.856], [5.122, 2.957, 16.006], [1.558, 9.148, 24.088], [10.161, 5.233, 22.144], [3.264, 5.356, 22.239], [1.558, 7.675, 25.476], [1.506, 5.463, 20.296], [3.185, 4.15, 20.482], [8.56, 3.903, 24.09], [5.155, 1.242, 14.016], [8.23, 0.162, 20.185], [8.321, 8.187, 20.328], [5.506, 0.735, 16.085], [5.066, 1.177, 23.895], [8.559, 6.43, 23.89], [3.306, 8.824, 25.907], [1.655, 8.751, 20.613], [3.426, 7.826, 21.828], [1.345, 9.798, 16.921], [6.732, 4.024, 20.562], [1.559, 2.429, 25.481], [8.577, 6.614, 21.742], [5.058, 7.677, 25.479], [1.535, 2.924, 20.139], [6.074, 9.586, 17.099], [10.311, 5.014, 24.373], [3.309, 6.381, 25.848], [1.563, 6.425, 23.89], [10.307, 8.825, 25.903], [3.308, 10.262, 24.378], [10.133, 9.316, 20.381], [6.808, 6.384, 25.848], [6.809, 8.826, 25.905], [8.56, 1.182, 23.895], [1.548, 1.396, 21.612], [1.56, 3.896, 24.086], [0.331, 0.571, 19.461], [3.31, 3.575, 25.904], [3.31, 5.014, 24.374], [8.558, 7.68, 25.475], [5.06, 2.43, 25.477], [3.311, 1.133, 25.848], [8.525, 1.449, 21.832], [1.555, 1.175, 23.898], [6.895, 10.459, 22.302], [5.269, 10.475, 20.382], [6.809, 10.268, 24.38], [10.289, 3.978, 20.401], [10.287, 0.061, 22.152], [6.783, 7.835, 22.204], [8.559, 2.43, 25.482], [3.259, 2.626, 21.951], [10.298, 2.563, 21.885], [6.813, 1.135, 25.856], [3.578, 4.067, 18.419], [3.354, 9.156, 18.465], [1.57, 6.848, 21.768], [2.814, 0.638, 20.093], [6.561, 4.225, 18.43], [1.57, 2.214, 17.114], [10.376, 8.281, 18.737], [0.182, 3.394, 16.463], [4.105, 1.276, 17.674], [9.715, 5.333, 16.759], [4.263, 10.281, 13.121], [3.214, 8.481, 16.454], [5.031, 5.257, 20.41], [7.012, 5.492, 15.857], [2.745, 3.093, 13.272], [5.003, 3.004, 17.963], [3.532, 9.294, 20.405], [7.967, 5.548, 17.672], [4.687, 7.301, 15.972], [8.479, 5.371, 20.02], [3.366, 10.467, 22.26], [0.464, 6.379, 15.388], [6.153, 7.176, 12.884], [9.286, 2.159, 15.72], [7.238, 8.121, 15.022], [8.59, 1.479, 18.419], [8.407, 2.768, 20.257], [6.006, 3.467, 12.632], [5.265, 8.088, 20.234], [6.773, 9.202, 20.831], [7.607, 7.459, 17.786], [4.688, 5.314, 14.246], [1.582, 7.302, 17.028], [7.775, 8.939, 16.615], [4.591, 3.398, 13.992], [1.255, 4.595, 15.325], [6.69, 2.517, 22.03], [3.987, 9.948, 15.223], [6.74, 1.697, 17.747], [9.772, 3.279, 18.352], [1.786, 7.841, 14.607], [5.975, 6.611, 14.777]]}, "structure_after_r2SCAN": {"cell_angstrom": [10.5, 10.5, 31.0], "elements": "O O O O O O Si Si O Si Si O Si Si O O O Si O O O O O Si O Si O O O O O O Si O O Si Si Si O Si O O O O Si O O O Si O O Si Si Si O Si O O O Si O Si O O O Si O O O Si O O O Hf O Hf O O Hf O O O O O Hf Hf O O O O O O Hf O Hf O O O O Hf O O O O O O Hf Hf Hf Hf O O Hf O O O Hf Hf O O O Hf O O O Hf Hf Hf O Hf O O O Hf Hf O O Hf O O O O O Hf O O O O Zr O O Ta Zr O O O Ta Ta Zr O O O Zr O O O Zr O O O Ta O O O Ta Zr O O O O O O Ta", "tags": "010010110101110000001111100001100101110110010101000011100010001111111111211221122212122212112112111122211112121122222122212122222121121112112111111111111111111111111111111111111111111", "positions_angstrom": [[6.141, 8.973, 7.389], [10.138, 6.858, 13.414], [9.391, 1.949, 9.148], [10.166, 5.298, 6.342], [0.957, 7.695, 9.88], [6.963, 2.756, 8.501], [8.334, 3.198, 9.277], [10.25, 0.184, 12.451], [1.742, 6.793, 5.57], [5.097, 8.727, 10.259], [8.683, 5.002, 6.949], [9.128, 0.252, 11.264], [7.692, 3.578, 12.389], [0.203, 8.736, 17.07], [5.403, 3.307, 6.543], [3.148, 7.397, 7.747], [1.824, 9.548, 8.072], [3.17, 6.574, 6.343], [3.683, 3.306, 8.521], [4.172, 9.455, 9.138], [6.674, 8.324, 10.208], [8.183, 2.341, 13.305], [10.531, 5.454, 11.146], [2.994, 3.962, 9.853], [4.453, 7.196, 10.326], [0.199, 6.823, 6.093], [8.494, 9.266, 6.665], [4.538, 7.1, 5.614], [6.724, 8.22, 5.093], [3.02, 0.883, 11.99], [2.107, 2.855, 10.587], [7.877, 6.436, 6.727], [0.592, 8.653, 8.659], [2.106, 5.315, 9.648], [10.077, 9.801, 9.142], [9.05, 0.407, 9.639], [1.83, 8.255, 12.887], [7.059, 7.164, 11.289], [7.638, 0.006, 8.903], [9.471, 6.056, 12.213], [3.326, 8.841, 12.782], [3.407, 5.007, 6.594], [8.854, 4.558, 8.522], [1.963, 6.892, 12.012], [5.357, 8.448, 6.032], [8.553, 4.883, 12.838], [4.016, 9.436, 6.374], [8.636, 10.466, 17.347], [8.147, 7.855, 5.883], [7.968, 3.675, 6.263], [6.979, 1.038, 6.555], [7.304, 10.127, 7.376], [2.044, 2.194, 12.055], [5.144, 5.729, 10.013], [7.226, 0.536, 15.12], [4.506, 4.257, 7.51], [0.11, 7.644, 7.495], [5.345, 5.358, 8.423], [8.645, 7.188, 11.409], [3.329, 9.028, 7.822], [9.567, 7.525, 5.115], [6.842, 2.643, 6.891], [8.022, 3.312, 10.838], [9.528, 0.236, 13.905], [5.245, 9.848, 11.468], [8.495, 1.335, 14.515], [4.256, 4.55, 10.717], [9.563, 8.367, 15.973], [6.637, 5.748, 10.599], [1.304, 6.325, 10.638], [0.744, 9.389, 12.393], [0.591, 1.586, 12.351], [9.985, 3.889, 25.613], [1.804, 0.97, 17.945], [9.933, 8.09, 21.594], [9.983, 10.579, 24.087], [4.734, 9.461, 23.8], [6.576, 5.589, 21.908], [4.756, 6.928, 21.526], [4.733, 6.739, 23.601], [4.734, 4.209, 23.791], [6.482, 3.89, 25.61], [4.79, 3.002, 19.75], [8.233, 9.464, 23.794], [4.584, 1.764, 21.474], [6.483, 5.328, 24.081], [9.986, 6.695, 25.552], [9.981, 1.446, 25.564], [4.93, 3.222, 15.774], [1.233, 9.459, 23.796], [9.835, 5.548, 21.864], [2.947, 5.679, 21.944], [1.233, 7.987, 25.184], [1.195, 5.794, 20.023], [2.855, 4.471, 20.202], [8.234, 4.214, 23.798], [5.076, 1.471, 13.825], [7.95, 0.466, 19.924], [8.012, 8.482, 20.041], [5.336, 0.982, 15.912], [4.741, 1.488, 23.603], [8.234, 6.742, 23.598], [2.98, 9.135, 25.614], [1.35, 9.103, 20.406], [3.131, 8.14, 21.578], [1.083, 10.062, 16.68], [6.426, 4.309, 20.288], [1.234, 2.74, 25.189], [8.267, 6.927, 21.456], [4.733, 7.988, 25.187], [1.22, 3.248, 19.867], [5.866, 9.836, 16.983], [9.986, 5.326, 24.081], [2.984, 6.693, 25.556], [1.238, 6.736, 23.598], [9.982, 9.137, 25.611], [2.983, 10.574, 24.086], [9.816, 9.627, 20.101], [6.483, 6.696, 25.555], [6.484, 9.138, 25.613], [8.235, 1.494, 23.603], [1.221, 1.694, 21.306], [1.235, 4.207, 23.794], [0.074, 0.891, 19.219], [2.985, 3.887, 25.611], [2.984, 5.325, 24.081], [8.233, 7.992, 25.183], [4.735, 2.742, 25.185], [2.986, 1.445, 25.556], [8.212, 1.755, 21.546], [1.23, 1.487, 23.606], [6.594, 10.763, 22.016], [4.968, 10.77, 20.12], [6.484, 10.58, 24.088], [9.989, 4.294, 20.141], [9.971, 0.373, 21.871], [6.476, 8.145, 21.928], [8.234, 2.741, 25.19], [2.945, 2.947, 21.661], [9.98, 2.873, 21.603], [6.488, 1.447, 25.563], [3.281, 4.367, 18.128], [3.067, 9.451, 18.238], [1.263, 7.188, 21.492], [2.561, 0.975, 19.822], [6.265, 4.503, 18.157], [1.337, 2.515, 16.916], [10.166, 8.514, 18.533], [-0.042, 3.663, 16.24], [3.86, 1.544, 17.399], [9.486, 5.587, 16.438], [4.268, 10.458, 12.947], [3.051, 8.681, 16.222], [4.722, 5.535, 20.135], [6.821, 5.655, 15.598], [2.688, 3.163, 13.146], [4.706, 3.295, 17.723], [3.241, 9.597, 20.158], [7.776, 5.73, 17.454], [4.508, 7.498, 15.802], [8.176, 5.664, 19.734], [3.051, 10.784, 21.983], [0.33, 6.628, 15.223], [6.276, 7.201, 12.698], [9.083, 2.225, 15.768], [6.928, 8.394, 14.842], [8.373, 1.768, 18.123], [8.104, 3.058, 19.956], [6.141, 3.779, 12.683], [4.955, 8.382, 19.967], [6.473, 9.507, 20.555], [7.371, 7.622, 17.565], [4.434, 5.594, 13.992], [1.37, 7.552, 16.866], [7.535, 9.144, 16.45], [4.525, 3.664, 13.791], [1.057, 4.823, 15.093], [6.371, 2.823, 21.744], [3.876, 10.173, 15.025], [6.515, 1.974, 17.503], [9.489, 3.658, 18.095], [1.785, 8.029, 14.501], [5.805, 6.794, 14.563]]}, "run_times": ["melt and quench of 2 cells with the learned potential PET-MAD, 64 runs (183 atoms): 2,191 to 5,471 s each on 4 vCPUs (AMD EPYC, Intel Xeon).", "r²SCAN relaxation, 128 runs (183 atoms): 156 to 1,100 s each on 16 vCPUs (AMD EPYC, Intel Xeon).", "HSE06 single point, 4 runs (183 atoms): 549 to 808 s each on 16 vCPUs (AMD EPYC)."]}